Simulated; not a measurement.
{"formula": "La4NiIr2", "space_group": "C2/m", "property": "Bader charges", "method": {"name": "r²SCAN, with Bader's analysis of the density", "program": "our DFT code", "known_error": "In our tests on over 100 crystals, our DFT code's and VASP's mean charges of an element differed by 0.01 e in the median, and by about 0.3 e at most, in perchlorates, where our DFT code's match a calculation with all the electrons."}, "notes": ["Sites are numbered by element in the order of the structure's list, and are given only where an element's atoms differ by 0.05 e or more.", "A Bader charge is not an oxidation state: in a salt it's usually smaller, and in an alloy it also counts how the atoms share the space.", "Our own script averages the atoms' charges, and gives any maximum of the density on a bond between two like atoms of a non-metal or metalloid to those atoms.", "Electrons between the atoms, as in an electride, count as an atom's unless the density has a maximum there.", "The values leave out spin–orbit coupling."], "structure": {"cell": {"a": 13.97, "b": 4.429, "c": 7.543, "beta": 122.38}, "sites": [["La", "4i", 0.1459, 0, 0.5007], ["La", "4i", 0.3833, 0, 0.0716], ["Ni", "2a", 0, 0, 0], ["Ir", "4i", 0.2212, 0, 0.2199]], "relaxed_in": "r²SCAN", "starting_structure": "a calculated one from the Alexandria database"}, "values": {"mean_charges_e": {"La": 1.17, "Ni": -0.85, "Ir": -1.91}, "charges_of_unlike_sites_e": {"La1": 1.1, "La2": 1.24}, "mean_basin_volumes_Å3": {"La": 27.5, "Ni": 22.3, "Ir": 32.4}}, "ground_state": {"method": "r²SCAN", "program": "our DFT code", "energy_above_hull_meV_per_atom": 31, "magnetic_order": "none"}, "run_times": {"this_property": ["Our DFT code, r²SCAN single point with Bader charges (7 atoms, 525 k-points): 17 s on 16 vCPUs (AMD EPYC)."]}}